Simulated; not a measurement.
{"formula": "MnSe5", "space_group": "P2/m", "property": "magnetic ordering temperature, exchange couplings and magnons", "method": {"name": "r²SCAN+rVV10 fit to collinear orders' energies, with a classical Monte Carlo", "program": "The DFT code and UppASD 6.0.2", "known_error": "On insulators in our tests, it came within a quarter of the measured ordering temperature for 8 of 17, and was mostly too high."}, "notes": ["The couplings are from the energies of collinear orders, with the relaxed crystal held. 18 runs were made, in cells of up to 24 atoms. The k-meshes have 36 to 72 points.", "The magnons are from linear spin-wave theory without anisotropy.", "The Curie–Weiss temperature is much rougher than an ordering temperature, and can have the wrong sign where couplings compete.", "A coupling's neighbours are the number of such pairs that an atom of its first site has, on average.", "With the same couplings, quantum spins S would have mean-field and Curie–Weiss temperatures (S + 1)/S times as large as these classical ones.", "For Cr, Mn, Fe and Ni, r²SCAN's couplings are about 1.2 to 2.2 times too strong (judging by Alaei et al., arXiv:2504.15764). Classical spins order too low, which partly hides that in the temperature.", "The remaining notes are on the crystal's structure and ground state.", "Without a U, the gap in r²SCAN+rVV10 of a compound with moments on an open d shell can be several times too narrow.", "r²SCAN+rVV10 can choose the wrong magnetic order, or give one to a crystal that really has none."], "caution": "Some of these results are doubtful; see the notes after them.", "structure": {"cell": {"a": 6.347, "b": 3.623, "c": 5.902, "beta": 91}, "sites": [["Mn", "1a", 0, 0, 0], ["Se", "1e", 0.5, 0.5, 0], ["Se", "2m", 0.3161, 0, 0.252], ["Se", "2n", 0.1472, 0.5, 0.7596]], "relaxed_in": "r²SCAN+rVV10", "starting_structure": "a calculated one from the Alexandria database"}, "values": {"neel_temperature_K": 168, "mean_field_temperature_K": 246, "curie_weiss_temperature_K": 14, "model_keeps_the_order": true, "magnon_bandwidth_meV": 75, "fastest_magnon_speed_km_per_s": 19, "slowest_magnon_speed_km_per_s": 8.7, "mean_spins_with_what_they_induce_μB": {"Mn": 3.0}, "chief_couplings": [{"pair": "Mn–Mn", "distance_Å": 3.62, "neighbours": 2, "spins": "parallel", "J_meV": 16.9}, {"pair": "Mn–Mn", "distance_Å": 6.35, "neighbours": 2, "spins": "opposed", "J_meV": -2.8}, {"pair": "Mn–Mn", "distance_Å": 6.92, "neighbours": 4, "spins": "parallel", "J_meV": 1.8}, {"pair": "Mn–Mn", "distance_Å": 7.25, "neighbours": 2, "spins": "parallel", "J_meV": -3.6}, {"pair": "Mn–Mn", "distance_Å": 7.31, "neighbours": 4, "spins": "opposed", "J_meV": -6.1}]}, "ground_state": {"method": "r²SCAN+rVV10", "program": "dft", "energy_above_hull_meV_per_atom": 102, "magnetic_order": "antiferromagnetic"}, "notes_on_the_results": {"notes": ["They are fitted to E = −Σ J e·e over pairs of unit vectors, so a positive J favours parallel spins. There are 6 couplings, out to 7.3 Å, which take in those of longer bonds. Of the couplings, 1 is too small to tell from none, and taken as none. The fit misses the energies by 1.7 meV per spin, where those energies span 64 meV per spin. So large a misfit could hide weak couplings that matter, so the results are rough.", "All of one atom's couplings add up to: Mn +63.6 meV. In such a sum each counts as positive where it favours this order. In the model, parallel spins lie 30 meV per spin above this order, with the structure held.", "In the model this order is stable against every small turn, so no spiral, canting or other order lies lower."]}, "run_times": {"this_property": ["r²SCAN+rVV10 single point, 18 runs (spin-polarised): from 6 s (12 atoms, 72 k-points) to 18 s (24 atoms, 40 k-points) on 16 vCPUs, summing to 2.9 min.", "UppASD, classical Heisenberg Monte Carlo temperature scan with the model's ground state and spin waves (2 spins and 14 couplings per cell, supercells of some thousands of spins): 22 s on 16 vCPUs (AMD EPYC).", "Together these used 52 vCPU-minutes."]}}